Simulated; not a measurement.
{"material": "amorphous Si₆₈Ca₃₂ oxynitride with 54% N", "nominal_atomic_percent": {"Ca": 13.78, "N": 30.75, "O": 26.2, "Si": 29.27}, "how_its_cells_were_made": "The learned potential PET-MAD-S 1.6 cooled 6 melts of about 98 atoms (starting temperature 3600 to 4200 K) at 80 to 93 K/ps, with its pressure corrected to DFT's, to 45% of their starting temperature, and then to 300 K in a few ps. VASP, in r²SCAN+rVV10 without spin, then relaxed each glass's atoms and volume at 0 K. Springs kept the hot anions from pairing. So fast a quench leaves more disorder than a real glass has, and the composition may really crystallise or unmix.", "cells": 6, "density": {"method": "The volume that VASP's r²SCAN+rVV10 gave after the learned potential's quench.", "known_error": "It was 4% from the measured density (root mean square) in 45 oxide glasses and dense films.", "g_per_cm3": 2.9}, "thermal_conductivity": {"method": "Calculated by the harmonic theory of Allen and Feldman, in r²SCAN+rVV10 without spin, by our plane-wave PAW DFT code. That relaxed each cell's atoms again at its volume, to 0.003 eV/Å, and found its force constants by perturbation theory, at 500 eV and Γ. They were interpolated to 4×4×4 wavevectors, with the long-ranged forces of the Born charges. A mode's diffusivity sums its couplings to the others by the heat flux, and we gave that sum's delta function a Gaussian's standard deviation of 1.5 meV, which is four spacings of the lower half of the modes. The modes have Bose–Einstein statistics, and the structure is frozen at every temperature. Anharmonicity, the long free paths of sound waves, any electrons' heat and a film's interfaces are left out.", "known_error": "It usually reads low, and it failed its check on films. For about 55 bulk oxide glasses at room temperature, it gave a median 0.8 of the measured value, and 0.65 to 1.1 for eight in ten. About a quarter of those were measured as diffusivities, which we multiplied by our own heat capacities. For 19 oxide and nitride films the median was 0.8 too, but that range was 0.5 to 1.6, and it predicted the changes between one laboratory's films no better than assuming none. In–Zn and In–Ga–Zn oxides read 0.45 to 0.75, and no oxide of Hf or Zr could be checked. Other temperatures are nearly unchecked, and the cold values can be much lower still, as Si₃N₄'s was at 100 K.", "numerical_tests": "In tests on three to fourteen oxide cells each, other k-points, a higher cutoff or HSE06 moved the value at 300 K by under 2%. Twice the atoms moved Al₂O₃'s by 2%, and SiO₂'s by −1 ± 8%. VASP's force constants, with our own sum, agreed within 3% in two cells.", "cautions": ["Some of these results are doubtful; see the notes after them."], "at_300_k_w_per_m_k": 0.978, "its_standard_error_over_the_cells": 0.02, "by_cell_at_300_k_w_per_m_k": {"1": 0.979, "2": 0.964, "3": 0.979, "4": 1.01, "5": 0.913, "6": 1.02}, "thermal_diffusivity_at_300_k_mm2_per_s": 0.478, "by_temperature_w_per_m_k": {"100 K": 0.449, "150 K": 0.654, "200 K": 0.798, "250 K": 0.902, "300 K": 0.978, "400 K": 1.08, "500 K": 1.14, "600 K": 1.18}, "notes_on_the_results": {"cautions": ["In cells 2 and 5, some interpolated modes away from Γ are imaginary, and are left out.", "In cell 2, halving or doubling the Gaussian changes the value at 100 K by 15%."]}}, "minimum_thermal_conductivity": {"method": "Cahill and Pohl's formula, for comparison, with the speeds of sound from Voigt's averages of VASP's r²SCAN+rVV10 elastic constants. For those a learned potential proposed how the ions follow a strain.", "known_error": "For about 75 oxides and nitrides, the value at 300 K was a median 1.0 times the measured one, and 0.7 to 1.6 for eight in ten. Such cells' Young's moduli average about a fifth under the measured ones, so the speeds are probably a tenth low.", "longitudinal_and_transverse_speeds_km_per_s": [7.46, 4.15], "at_300_k_w_per_m_k": 1.3, "at_high_temperature_w_per_m_k": 1.6}, "thermodynamics": {"method": "Our harmonic sums over the same r²SCAN+rVV10 modes of our DFT code, at constant volume.", "known_error": "They weren't checked against measurements. They leave out anharmonicity, expansion, the glass transition and the configurational entropy.", "heat_capacity_j_per_g_k": {"100 K": 0.24, "150 K": 0.391, "200 K": 0.517, "250 K": 0.62, "300 K": 0.705, "400 K": 0.829, "500 K": 0.909, "600 K": 0.963}, "vibrational_entropy_at_300_k_j_per_k_and_mole_of_atoms": 14.3, "zero_point_energy_mev_per_atom": 95.1}, "vibrations": {"method": "Our sums over the same harmonic r²SCAN+rVV10 modes and Allen–Feldman diffusivities of our DFT code, with the cells pooled. A participation ratio is 1 where all atoms share a mode's energy equally.", "known_error": "They weren't checked against measurements. In four cells of various glasses, VASP's wavenumbers agreed within about 5 cm⁻¹ (root mean square). So small a cell describes the lowest band poorly, and overstates a localised mode's participation ratio.", "columns": ["per cent of the modes", "their mean diffusivity in mm²/s", "per cent of the conductivity at 300 K", "their mean participation ratio at Γ", "per cent of the infrared intensity at Γ, by the Born charges of every cell"], "by_wavenumber_per_cm": {"0 to 100": [4.0, 1.001, 13.1, 0.2, 0.7], "100 to 200": [13.3, 0.634, 26.7, 0.3, 2.8], "200 to 300": [14.3, 0.536, 22.6, 0.42, 4.0], "300 to 400": [13.2, 0.461, 16.1, 0.47, 5.0], "400 to 500": [12.0, 0.382, 10.5, 0.44, 8.7], "500 to 600": [8.0, 0.287, 4.5, 0.37, 6.4], "600 to 700": [6.2, 0.208, 2.0, 0.28, 5.5], "700 to 800": [6.6, 0.172, 1.4, 0.23, 12.0], "800 to 900": [6.8, 0.183, 1.2, 0.19, 18.6], "900 to 1000": [6.9, 0.185, 0.9, 0.16, 18.9], "1000 to 1100": [5.6, 0.225, 0.7, 0.14, 11.1], "1100 to 1200": [2.6, 0.148, 0.2, 0.06, 4.6], "1200 to 1300": [0.6, 0.066, 0.0, 0.03, 1.5], "1300 to 1400": [0.1, 0.033, 0.0, 0.02, 0.2]}}, "dielectric_response": {"method": "Perturbation theory in r²SCAN+rVV10 by our DFT code, on a shifted 2×2×2 mesh, with the ions' part from the harmonic modes at Γ. One soft mode can dominate that part in a cell, so these are medians over every cell.", "known_error": "These weren't themselves checked against measurements. In 356 oxide cells both constants were a median 2% above those of a method in VASP, whose static constant erred by about 25% against measured oxides. That one was 1.6 to 1.8 times too high for five of nine films with much La or Zr, and only 0.4 to 0.6 of the four highest measured constants, those of Nb₂O₅, SrTa₂O₆, LaLuO₃ and a bismuth borate.", "electronic_dielectric_constant": 3.38, "static_dielectric_constant": 9.88, "mean_born_charges_e": {"Ca": 2.4, "N": -2.33, "O": -1.97, "Si": 3.08}}, "run_times": ["r²SCAN+rVV10 relaxation, perturbation theory with a field and Allen–Feldman sums in our DFT code, 6 runs (97 to 98 atoms): 416 to 486 s each on 16 vCPUs (AMD EPYC)."]}